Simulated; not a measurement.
{"formula": "Ba2(BO3)Br", "space_group": "P-3m1", "property": "dielectric response", "method": {"name": "r²SCAN perturbation theory, at 0 K", "program": "dft", "known_error": "In our tests against measurements, in r²SCAN, electronic permittivities of main-group and closed-shell compounds were typically 4% too high (65 crystals), and static ones under 20 were 4% off (85, mostly measured at room temperature)."}, "notes": ["The indices and the reflectance, at normal incidence, hold well below the gap and above the vibrations, and the polarisability is by Clausius and Mossotti's relation. A single permittivity is a mean over directions, and the single index and the reflectance follow from the mean electronic permittivity. The principal indices are listed lowest first, and the birefringence is their spread.", "Tensors have x along a and y in the plane of a and b, and a Born tensor is that of the atom at its site's listed position, with a row for each direction of the field. An element's sites are numbered in the structure's order.", "The listed frequencies are harmonic, at Γ and transverse, with each degenerate set given once. Stability away from Γ wasn't calculated.", "The remaining notes are on the crystal's structure and ground state.", "The gap in r²SCAN is typically 20 to 30% too narrow, by our tests."], "values": {"static_permittivity": 8.79, "electronic_permittivity": 3.08, "ionic_permittivity": 5.72, "refractive_index": 1.75, "principal_refractive_indices": [1.725, 1.768, 1.768], "birefringence": 0.043, "reflectance_below_the_gap": 0.075, "electronic_polarisability_Å3_per_formula_unit": 14.3, "static_permittivity_tensor": [[9.46, 0, 0], [0, 9.46, 0], [0, 0, 7.46]], "electronic_permittivity_tensor": [[3.13, 0, 0], [0, 3.13, 0], [0, 0, 2.98]], "born_charges_e": [{"site": "Ba1", "mean": 2.66, "tensor": [[2.84, 0, 0], [0, 2.84, 0], [0, 0, 2.29]]}, {"site": "Ba2", "mean": 2.62, "tensor": [[2.48, 0, 0], [0, 2.48, 0], [0, 0, 2.89]]}, {"site": "B", "mean": 2.13, "tensor": [[3.01, 0, 0], [0, 3.01, 0], [0, 0, 0.36]]}, {"site": "O", "mean": -2.06, "tensor": [[-2.63, 0.4, 0.22], [0.4, -2.17, -0.13], [0.16, -0.09, -1.39]]}, {"site": "Br", "mean": -1.21, "tensor": [[-1.13, 0, 0], [0, -1.13, 0], [0, 0, -1.36]]}], "infrared_active_frequencies_cm-1": [73, 90, 108, 142, 160, 231, 252, 575, 732, 911, 1208], "permittivity_that_each_adds": [0.31, 0.82, 0.19, 0.06, 2.97, 0.59, 0.5, 0.01, 0.03, 0.0, 0.24], "other_optical_frequencies_cm-1": [50, 89, 100, 105, 112, 118, 151, 160, 171, 225, 298, 566, 768, 915, 1194], "highest_polar_longitudinal_frequency_cm-1": 1278}, "structure": {"cell": {"a": 5.527, "c": 11.089}, "sites": [["Ba", "2d", "1/3", "2/3", 0.0733], ["Ba", "2d", "1/3", "2/3", 0.7019], ["B", "2c", 0, 0, 0.1322], ["O", "6i", 0.1449, 0.8551, 0.8681], ["Br", "2d", "1/3", "2/3", 0.3874]], "relaxed_in": "r²SCAN", "starting_structure": "a calculated one from the Open Quantum Materials Database"}, "ground_state": {"method": "r²SCAN", "program": "dft", "energy_above_hull_meV_per_atom": 0, "magnetic_order": "none"}, "notes_on_the_results": {"notes": ["Of the 5.72 that the ions add to the mean permittivity, 2.97 comes from the vibration at 160 cm⁻¹ (kinetic energy 73% O, 17% Ba and 10% B), 0.82 from that at 90 cm⁻¹ (76% Br and 24% Ba) and 0.59 from that at 231 cm⁻¹ (66% O, 19% B and 12% Ba). The lowest vibration that adds 0.1 or more is at 73 cm⁻¹ (53% Ba and 43% Br), and adds 0.31. The polar vibrations' mean frequency, weighted by what each adds and taken over inverse squares, is 135 cm⁻¹.", "The lowest optical vibration's kinetic energy is 60% Ba and 32% Br, and the highest one's 77% B and 23% O.", "The structure's symmetry forbids piezoelectricity."]}, "run_times": {"this_property": ["r²SCAN DFPT Γ-point phonons, permittivity and Born charges with their ground state (14 atoms, 36 k-points, further k-points of its own for the field's response): 22 s on 16 vCPUs (AMD EPYC)."]}}